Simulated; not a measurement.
{"formula": "Ca3Bi5", "space_group": "I-4m2", "property": "Bader charges", "method": {"name": "r²SCAN+rVV10, with Bader's analysis of the density", "program": "our DFT code", "known_error": "In our tests on over 100 crystals, our DFT code's and VASP's mean charges of an element differed by 0.01 e in the median, and by about 0.3 e at most, in perchlorates, where our DFT code's match a calculation with all the electrons."}, "notes": ["Sites are numbered by element in the order of the structure's list, and are given only where an element's atoms differ by 0.05 e or more.", "A Bader charge is not an oxidation state: in a salt it's usually smaller, and in an alloy it also counts how the atoms share the space.", "Our own script averages the atoms' charges, and gives any maximum of the density on a bond between two like atoms of a non-metal or metalloid to those atoms.", "Electrons between the atoms, as in an electride, count as an atom's unless the density has a maximum there.", "The values leave out spin–orbit coupling."], "values": {"mean_charges_e": {"Ca": 1.34, "Bi": -0.81}, "charges_of_unlike_sites_e": {"Bi1": -1.23, "Bi2": -0.48, "Bi3": -0.92}, "mean_basin_volumes_Å3": {"Ca": 15.8, "Bi": 39.2}}, "structure": {"cell": {"a": 4.763, "c": 21.458}, "sites": [["Ca", "2a", 0, 0, 0], ["Ca", "4f", 0, 0.5, 0.1396], ["Bi", "2b", 0, 0, 0.5], ["Bi", "4e", 0, 0, 0.2587], ["Bi", "4f", 0, 0.5, 0.6216]], "relaxed_in": "r²SCAN+rVV10", "starting_structure": "a calculated one from the Alexandria database"}, "ground_state": {"method": "r²SCAN+rVV10", "program": "our DFT code", "energy_above_hull_meV_per_atom": 90, "magnetic_order": "none"}, "run_times": {"this_property": ["Our DFT code, r²SCAN+rVV10 single point with Bader charges (8 atoms, 512 k-points): 57 s on 4 vCPUs (AMD EPYC)."]}}